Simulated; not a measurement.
{"formula": "KNOF2", "space_group": "Pnma", "property": "surface energy and band edges", "of": {"face": "(1 0 0)", "termination": "N, with O at 0.20 Å beneath it as cut"}, "method": {"name": "r²SCAN on a slab, with HSE06 for the band edges that are marked so", "program": "dft", "known_error": "In our tests on ten faces, ionisation energies were on average 0.4 eV off in HSE06 and 0.8 in r²SCAN, and up to 1.1 and 1.7 too low (MgO), and seven faces' affinities 0.3 and 0.4 eV off on average, and up to 0.9 and 1.2; the surface energy is untested."}, "notes": ["The cut breaks 8.7 K–F (2.64 Å) and 4.4 K–O (3.24 Å) bonds per nm², for the two new faces together.", "The slab is bare and stoichiometric. A learned potential (PET-OMat) chose its cut and starting positions, from which r²SCAN relaxed it, with its middle held. A reconstruction may have been missed.", "The remaining notes are on the crystal's structure and ground state.", "The gap in r²SCAN is typically 20 to 30% too narrow, by our tests."], "caution": "The crystal's structure or ground state is in some doubt; see the notes after the results.", "values": {"surface_energy_J_per_m2": 0.21, "ionisation_energy_eV": 6.69, "electron_affinity_eV": 2.92, "ionisation_energy_hse06_eV": 7.45, "electron_affinity_hse06_eV": 2.34, "gap_at_face_eV": 3.77, "tensile_surface_stress_averaged_over_directions_N_per_m": 0.0, "outer_atoms_move_out_from_slab_middle_A": {"N": -0.08}}, "structure": {"cell": {"a": 6.838, "b": 6.279, "c": 7.309}, "sites": [["K", "4c", 0.1152, 0.25, 0.1172], ["N", "4c", 0.0191, 0.25, 0.7117], ["O", "4c", 0.0485, 0.25, 0.5628], ["F", "8d", 0.1739, 0.0186, 0.8156]], "relaxed_in": "r²SCAN", "starting_structure": "a calculated one from the Materials Project", "slab": {"atoms": 60, "thickness_A": 20.5, "surface_cell": {"a": 6.28, "b": 7.31, "gamma": 90.0}}}, "ground_state": {"method": "r²SCAN", "program": "dft", "energy_above_hull_meV_per_atom": 0, "magnetic_order": "none"}, "notes_on_the_results": {"notes": ["Another cut of this face gives 0.28 J/m².", "The remaining notes are on the crystal's structure and ground state.", "The crystal's relaxation moved far from the starting structure."]}, "run_times": {"this_property": ["The learned potential PET-OMat, first guess at the structure, which DFT may not use (20 atoms): 8 s on 4 vCPUs (AMD EPYC).", "The learned potential PET-OMat, screening and relaxations of candidate slabs, 3 runs (at most 128 atoms): from 3.0 min (1 face) to 16 min (12 faces) on 16 vCPUs (AMD EPYC), summing to 23 min.", "r²SCAN relaxation in a fixed cell, 10 runs (cell with vacuum): from 18 s (60 atoms, 9 k-points, 7 steps) to 3.2 min (120 atoms, 6 k-points, 7 steps) on 16 vCPUs, summing to 8.7 min.", "r²SCAN single point, 9 runs (cell with vacuum): from 10 s (80 atoms, 2 k-points) to 50 s (120 atoms, 6 k-points) on 16 vCPUs (Intel Xeon), summing to 3.9 min.", "r²SCAN single point, 9 runs: from 14 s (20 atoms, 48 k-points) to 71 s (40 atoms, 12 k-points, cell with vacuum) on 4 vCPUs (Intel Xeon), summing to 5.0 min.", "r²SCAN single point with band energies, 5 runs (cell with vacuum): from 33 s (60 atoms, 12 k-points, bands at 16 k-points) to 91 s (120 atoms, 6 k-points, bands at 14 k-points) on 16 vCPUs (Intel Xeon), summing to 4.9 min.", "r²SCAN single point with band energies, 2 runs (20 atoms, bands at 1 k-point): 11 s (3×3×3 k-mesh) and 12 s (36 k-points) on 4 vCPUs (Intel Xeon).", "HSE06 single point with band energies (20 atoms, 3×3×3 k-mesh, bands at 2 k-points): 19 s on 16 vCPUs (Intel Xeon).", "HSE06 single point, 5 runs (cell with vacuum): from 32 s (40 atoms, 4 k-points) to 1.9 min (80 atoms, 2 k-points) on 16 vCPUs (Intel Xeon), summing to 4.8 min.", "Together these used 12 vCPU-hours.", "These runs were for 5 cuts of its faces together."]}}